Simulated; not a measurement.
{"formula": "AgBr", "space_group": "Fm-3m", "property": "the formation energy and the cohesive energy", "method": {"name": "the RPA on formation and cohesion, starting from the crystal as relaxed in r²SCAN", "program": "VASP 6.6.1", "as_run": ["VASP calculated the energy by the RPA, with exact exchange, on r²SCAN's orbitals, for the structure that r²SCAN relaxed, and moved no atom."], "by_quantity": ["formation energy, cohesive energy: RPA"], "in_general": "Exact exchange plus correlation in the random-phase approximation (RPA), on r²SCAN's orbitals, for the relaxed crystal, its elements and most free atoms, without vibrations. It takes metals and magnets. In our tests it missed 41 measured formation enthalpies by 0.05 eV per atom on average, and r²SCAN by 0.07. Twelve light insulators' cohesive energies were 0.1 to 0.4 eV per atom below the measurements in Goldzak et al. (2022). VASP gives the exchange and correlation energies. In a second check, our DFT code repeats them for the crystal and most elements, but no free atom. Our own scripts combine and extrapolate runs with several cutoffs, k-meshes, boxes and frozen cores.", "caveats": ["The error is judged from the changes with the k-mesh and from tests against a second program. The cohesive energy's error also has an allowance for the free atoms, which is largest, and partly a guess, for an open d shell. Both errors leave out the RPA's own error.", "The RPA's orbitals, r²SCAN's and not PBEsol's, were chosen here partly because they matched measured energies and volumes slightly better, in tests that may have included this crystal."]}, "notes": ["VASP calculated the energy by the RPA, with exact exchange, on r²SCAN's orbitals, for the structure that r²SCAN relaxed, and moved no atom.", "The error is judged from the changes with the k-mesh and from tests against a second program. The cohesive energy's error also has an allowance for the free atoms, which is largest, and partly a guess, for an open d shell. Both errors leave out the RPA's own error. Between two forms of one formula the elements cancel, which usually leaves an error of 0.01 to 0.025 eV per atom. The calculations went as far as 125 k-points for AgBr."], "structure": {"cell": {"a": 5.785}, "sites": [["Ag", "4a", 0, 0, 0], ["Br", "4b", 0.5, 0.5, 0.5]], "relaxed_in": "r²SCAN", "starting_structure": "a measured one from the Crystallography Open Database"}, "values": {"formation_energy_by_the_RPA_in_eV_per_atom": -0.46, "cohesive_energy_by_the_RPA_in_eV_per_atom": 2.41}, "notes_on_the_results": {"notes": ["Formation energy by the RPA: −0.46 ± 0.03 eV per atom, from fcc Ag (space group Fm-3m) and solid Br₂ (space group Cmce), whose energies were found beforehand. Solid Ag and Br are as r²SCAN+rVV10 relaxed them.", "r²SCAN itself gives a formation energy of −0.456 eV per atom.", "Cohesive energy by the RPA: 2.41 ± 0.07 eV per atom, from free atoms, without zero-point motion. For comparison, it gives 2.74 for fcc Ag and 1.17 for solid Br₂, in eV per atom.", "r²SCAN itself gives a cohesive energy of 2.56 eV per atom. On the same structure as the RPA, exact exchange alone gives 1.4 eV per atom. All of these leave out spin–orbit coupling, which lowers a free atom of Br, whose shell is open. That alone would make a measured cohesive energy lower, by up to about 0.08 eV per atom."], "on_the_method": {"uncertainty_of_the_calculation": {"formation energy": "0.03 eV per atom", "cohesive energy": "0.07 eV per atom"}}}, "run_times": {"this_calculation": ["Choice of k-meshes: 2 s on 4 vCPUs (AMD EPYC).", "VASP, r²SCAN ground state, 4 runs (2 atoms): from 10 s (3×3×3 k-mesh) to 24 s (864 k-points) on 16 vCPUs, summing to 66 s.", "VASP, RPA@r²SCAN total energy with its ground state (2 atoms, 4×4×4 k-mesh, 460 eV cutoff, all bands, 307 eV response cutoff): 8.2 min on 16 vCPUs (Intel Xeon).", "VASP, RPA@r²SCAN total energy at reduced cutoffs with its ground state, 2 runs (2 atoms, 380 eV cutoff, bands to 220 eV, 150 eV response cutoff): 90 s (4×4×4 k-mesh) and 3.0 min (5×5×5 k-mesh) on 16 vCPUs (AMD EPYC).", "Together these used 3.7 vCPU-hours."]}}